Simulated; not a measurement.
{"material": "amorphous C₉₃H₇ at 2.408 g/cm³", "nominal_atomic_percent": {"C": 93.0, "H": 7.0}, "how_its_cells_were_made": "Learned potentials (NEPs) cooled 6 melts of about 106 atoms (starting temperature 4000 K) at 140 to 560 K/ps, at the stated density. Of several coolings of each, the amorphous one of lowest energy was annealed by the learned potential PET-MAD. The amorphous ones were 5 from NEP89. VASP, in r²SCAN+rVV10 without spin, then relaxed each glass's atoms at 0 K. Springs hindered gas molecules from forming while it was hot. The density is an input. So fast a quench leaves far more dangling bonds than a real film has, and the composition may really crystallise or unmix.", "remarks": ["Some of these results are doubtful; see the notes after them."], "cell": "Number 1 of 5. One cell's values scatter about the glass's.", "atoms_in_the_cell": {"C": 99, "H": 8}, "structure": {"method": "A learned potential's quench, last relaxed in r²SCAN+rVV10 by our DFT code.", "cubic_cell_side_angstrom": 9.381, "positions_angstrom": {"C": [[3.32, 1.3, 2.0], [1.23, 1.23, 3.23], [3.19, 5.58, 8.12], [3.95, 0.51, 3.1], [3.37, 2.5, 9.26], [6.6, 8.59, 6.84], [8.38, 2.42, 9.11], [6.79, 4.79, 4.77], [3.33, 5.4, 4.49], [5.68, 7.52, 6.52], [0.8, 3.66, 6.04], [1.79, 5.31, 7.67], [1.26, 2.37, 1.12], [8.36, 0.74, 7.27], [0.82, 5.35, 8.79], [1.92, 0.8, 4.36], [9.36, 2.86, 8.05], [7.95, 0.07, 0.31], [0.86, 9.1, 8.91], [4.29, 3.53, 5.79], [7.05, 9.18, 1.31], [3.39, 3.43, 6.82], [5.79, 3.28, 6.32], [0.16, 8.25, 1.75], [2.24, 8.68, 9.17], [0.85, 5.96, 5.32], [6.11, 1.49, 8.43], [1.42, 7.63, 1.96], [2.48, 7.79, 1.02], [3.2, 9.11, 8.19], [8.24, 1.91, 6.08], [6.49, 4.61, 6.19], [6.13, 3.04, 0.97], [7.36, 5.71, 2.64], [5.96, 7.12, 4.13], [2.74, 5.97, 3.29], [0.47, 0.36, 7.7], [8.64, 8.28, 2.84], [3.97, 4.15, 4.48], [7.3, 8.54, 2.52], [9.17, 2.67, 1.2], [0.61, 4.66, 5.03], [3.29, 0.54, 4.43], [9.36, 5.09, 0.25], [5.12, 7.01, 5.37], [4.11, 3.21, 8.15], [6.0, 1.23, 5.06], [3.55, 5.76, 2.16], [7.14, 3.48, 4.36], [4.42, 3.73, 3.23], [7.36, 3.5, 0.14], [5.5, 1.64, 0.65], [5.67, 2.94, 7.83], [7.87, 8.95, 6.46], [1.99, 2.71, 9.37], [9.23, 8.89, 0.51], [9.26, 1.5, 3.5], [1.44, 0.52, 6.72], [5.01, 8.65, 0.35], [5.33, 4.23, 1.1], [5.11, 0.7, 6.13], [2.8, 7.08, 6.33], [9.0, 1.07, 4.97], [1.89, 3.81, 7.07], [1.94, 1.64, 2.1], [2.83, 0.29, 6.95], [3.8, 6.38, 5.45], [9.03, 7.97, 4.19], [1.6, 6.87, 3.17], [4.41, 4.58, 2.12], [0.67, 6.97, 4.25], [3.79, 0.47, 5.81], [1.3, 3.1, 8.23], [5.65, 0.23, 1.3], [6.06, 8.27, 3.26], [1.47, 6.39, 6.6], [6.81, 2.42, 5.47], [4.94, 7.3, 7.77], [6.74, 5.93, 3.9], [7.94, 4.53, 2.33], [7.66, 1.14, 8.61], [1.03, 0.85, 5.44], [5.12, 9.25, 2.71], [8.59, 2.31, 2.6], [3.63, 6.72, 7.48], [5.63, 0.3, 7.5], [4.79, 7.27, 0.63], [6.51, 4.17, 8.45], [8.54, 8.91, 5.19], [7.77, 3.35, 3.11], [4.7, 8.78, 8.3], [3.59, 6.91, 1.29], [8.51, 4.18, 1.02], [5.43, 6.53, 9.05], [4.12, 4.67, 8.58], [4.02, 1.79, 0.85], [9.15, 2.94, 6.64], [7.06, 4.98, 7.32], [5.44, 5.03, 9.18]], "H": [[5.34, 1.58, 4.28], [0.18, 4.41, 4.07], [0.84, 7.15, 7.07], [5.02, 2.85, 3.13], [7.74, 5.81, 7.47], [6.62, 0.46, 4.6], [7.37, 6.47, 1.88], [2.62, 8.08, 5.99]]}}, "density": {"method": "It's an input.", "g_per_cm3": 2.41}, "pressure": {"method": "The static pressure at that density, in r²SCAN+rVV10 by our DFT code.", "known_error": "It was within 1.5 GPa of VASP's in 19 films. It depends on the quench, and isn't a prediction of a deposited film's stress.", "gpa": -1.1}, "thermal_conductivity": {"method": "Calculated by the harmonic theory of Allen and Feldman, in r²SCAN+rVV10 without spin, by our plane-wave PAW DFT code. That relaxed the cell's atoms again at its volume, to 0.003 eV/Å, and found its force constants by perturbation theory, at 500 eV and the k-point (¼, ¼, ¼). They were interpolated to 4×4×4 wavevectors. The long-ranged forces of the Born charges are left out in this cell, where the filled and empty levels at that k-point, which may be a defect's, lie within 0.5 eV, and the levels there are smeared by 0.05 eV. A mode's diffusivity sums its couplings to the others by the heat flux, and we gave that sum's delta function a Gaussian's standard deviation of 2.7 meV, which is four spacings of the lower half of the modes. The modes have Bose–Einstein statistics, and the structure is frozen at every temperature. Anharmonicity, the long free paths of sound waves, any electrons' heat and a film's interfaces are left out.", "known_error": "It failed its check, and can read far too low. For 17 films of silicon nitride, silicon and carbon at room temperature, it gave a median 0.7 of the measured value, and 0.4 to 1.0 for eight in ten. It told them apart no better than one constant does. Hydrogenated silicon came out at a third of the measured value, and a bulk diamond-like carbon at under a tenth. Three carbon films read 0.8 to 1.5 at room temperature, and 0.4 to 0.9 at 100 K.", "cautions": ["Some of these results are doubtful; see the notes after them."], "at_300_k_w_per_m_k": 1.91, "along_x_y_and_z_at_300_k_w_per_m_k": [1.96, 1.26, 2.51], "by_temperature_w_per_m_k": {"100 K": 0.452, "150 K": 0.843, "200 K": 1.24, "250 K": 1.6, "300 K": 1.91, "400 K": 2.38, "500 K": 2.7, "600 K": 2.92}, "notes_on_the_results": {"cautions": ["In this cell, halving or doubling the Gaussian changes the value at 100 K by 24%."]}}, "notes_on_the_results": {"remarks": ["1 of the 6 melts ended with crystallites or stacked layers, and is left out."]}, "run_times": ["r²SCAN+rVV10 relaxation, perturbation theory and Allen–Feldman sums in our DFT code (107 atoms): 307 s on 16 vCPUs (AMD EPYC)."]}